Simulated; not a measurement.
{"material": "amorphous SiO₂/largely crystalline HfO₂ with an oxide layer of 50% Hg and 50% Sn", "family": "dipole layers between amorphous silica and largely crystalline hafnia", "design": {"dopant": "Hg", "codopant": "Sn", "share": 50}, "added_cations_1e14_per_cm2": {"Hg": 3.63, "Sn": 3.63}, "method": "Learned potentials made this structure. NEP89 quenched the two films, and PET-MAD relaxed them, and then, with every mass set to 25 u, melted the middle of the stack at 5000 K, held it at 3200 K for 4.5 ps, cooled it to 1400 K in 9 ps and then to 100 K, and relaxed it. r²SCAN at 500 eV (PAW, Γ point, dipole correction) then relaxed it for up to 12 steps, towards 0.12 eV/Å. Atoms tagged 0 stayed where the potentials put them, and those tagged 2 moved as one body. The undoped stacks' and crystalline oxides' values were calculated beforehand in the DFT code, with the same PAW files. A threshold shift is the vacuum step of a blank, which is the same stack with a layer of HfO₂, less this stack's.", "check_against_measurements": "This method missed its check: for six elements, differences between mean shifts were 0.32 V off, where 0.25 was allowed and predicting no change gives 0.44. That supports a large change's direction, and not its size. The other quantities are unchecked. No measured shift was compared for Hg. No measured shift was compared for Sn.", "limits": "There is no silicon channel, gate metal or fixed charge, and the layer was put at the interface by hand. The potentials have no explicit long-range electrostatics. PET-MAD's energies favour large dipoles more than r²SCAN's do, so it probably exaggerates differences between layers. The slab's free faces can set its gap. The melt's height is fixed by an assumed volume for each oxide, which the added thickness mostly repeats.", "note": "This is one small glass. Its step scatters from glass to glass by 0.6 to 1.2 V, depending on the layer, so only the mean of many is a prediction. A state's shares are as the DFT code divides it among the atoms, and another division would give other shares.", "zero_of_the_shifts": "The blank only adds HfO₂ to HfO₂, which should shift nothing, yet its vacuum step lies 0.26 ± 0.05 V from that of the stack with no layer, for an unknown cause. So the zero of these shifts is unsure by about that much, and those from the blank were mostly more negative than the measured ones.", "threshold_shift_of_all_cells_V": {"mean": -0.387, "standard_error": 0.074, "cells": 104, "mean_from_the_stack_with_no_layer": -0.126}, "r2SCAN": {"vacuum_step_hafnia_less_silica_eV": -1.106, "slab_gap_eV": 2.815, "highest_filled_state_shares": {"O": 0.83, "Si": 0.0, "Hf": 0.02, "Hg": 0.14, "Sn": 0.0}, "lowest_empty_state_shares": {"O": 0.56, "Si": 0.01, "Hf": 0.04, "Hg": 0.29, "Sn": 0.1}, "threshold_shift_V": -0.571, "largest_force_left_eV_per_angstrom": 0.106, "dopants": {"Hg": {"effective_coordination_number": 2.38, "oxygen_bond_angstrom": 2.062, "share_of_its_oxygens_on_Si": 0.12, "share_of_its_oxygens_on_Hf": 0.75}, "Sn": {"effective_coordination_number": 4.83, "oxygen_bond_angstrom": 2.009, "share_of_its_oxygens_on_Si": 0.22, "share_of_its_oxygens_on_Hf": 0.67}}, "Si_O_Si_bridges": 44, "oxygens_on_one_Si": 8, "O_O_bonds": 0}, "structure_from_the_learned_potentials": {"cell_angstrom": [10.5, 10.5, 29.0], "elements": "O O O O Si O O Si Si Si O O Si O O O O Si Si O O O O O Si Si O Si O O O O O Si Si Si O Si Si Si Si O O O O O O Si O O O O O O O O O O Si Si Si O O Si O O Si O O O Si O O O Hf O O Hf O O O Hf O O Hf O Hf Hf O O O O Hf Hf Hf O O O Hf Hf O O O O O O O Hf Hf Hf Hf O O Hf Hf O O O O Hf O O Hf Hf O Hf O Hf O O O Hf O O O O O O Hf O O O O O O Hg O Sn Hg Hg O O O O Sn Hg O Sn O O O O O Sn", "tags": "01001011111001110110111010011010100000000111001001101010000100000110111021211212122221222112111221122222221111111222111112112112121212122222121111111111111111111111", "positions_angstrom": [[6.782, 2.084, 7.36], [9.343, 8.831, 10.538], [2.41, 1.189, 8.157], [6.141, 0.869, 5.12], [1.707, 6.388, 11.892], [6.708, 7.78, 6.388], [5.052, 2.055, 11.848], [10.41, 2.089, 10.789], [10.266, 5.155, 9.7], [6.498, 8.451, 11.712], [2.679, 3.159, 12.255], [4.824, 8.987, 5.241], [7.979, 6.825, 6.806], [6.795, 9.921, 16.575], [4.929, 5.996, 9.772], [1.026, 5.715, 10.584], [10.348, 5.186, 8.042], [2.342, 0.464, 9.579], [8.534, 7.645, 9.766], [9.706, 1.882, 7.762], [1.287, 1.385, 10.36], [10.146, 1.664, 12.304], [9.033, 6.113, 10.162], [5.014, 4.557, 7.557], [5.16, 0.704, 10.933], [10.426, 5.354, 6.426], [1.465, 5.712, 5.974], [2.276, 3.866, 13.677], [2.038, 9.403, 9.248], [2.702, 5.34, 8.252], [10.14, 3.593, 10.242], [10.083, 3.88, 5.87], [3.596, 3.769, 14.617], [9.359, 0.531, 8.596], [7.016, 2.098, 5.747], [4.957, 0.007, 5.848], [5.346, 5.989, 5.298], [6.513, 0.741, 8.217], [1.21, 9.049, 7.88], [5.143, 7.518, 5.908], [9.977, 2.309, 6.216], [7.001, 7.934, 10.248], [0.069, 7.255, 14.87], [1.833, 5.411, 13.226], [9.336, 6.486, 5.931], [7.905, 10.429, 8.235], [3.673, 0.472, 10.42], [2.366, 6.455, 7.125], [0.948, 1.643, 5.881], [3.204, 6.762, 11.476], [6.126, 1.12, 9.714], [7.331, 5.355, 6.996], [0.997, 7.708, 12.436], [8.602, 1.874, 5.407], [3.895, 3.611, 9.885], [1.222, 7.476, 7.67], [6.362, 3.542, 5.347], [3.753, 7.246, 6.771], [2.174, 0.802, 6.561], [4.69, 6.175, 11.383], [5.979, 4.816, 6.276], [10.334, 9.829, 8.156], [5.356, 10.391, 7.446], [4.13, 4.898, 8.873], [1.809, 9.721, 6.533], [5.624, 7.181, 12.218], [4.116, 3.344, 11.493], [3.577, 0.885, 5.74], [9.286, 1.023, 10.142], [9.092, 4.909, 13.884], [0.746, 8.364, 13.921], [8.545, 7.534, 8.126], [7.592, 5.612, 22.054], [3.872, 9.682, 17.421], [2.34, 6.732, 22.35], [2.654, 1.229, 16.072], [4.124, 1.686, 18.195], [9.342, 1.48, 22.351], [7.405, 1.675, 18.193], [7.59, 8.139, 21.861], [0.781, 9.826, 18.03], [4.09, 4.148, 23.45], [4.082, 2.891, 21.867], [5.841, 8.104, 23.813], [2.34, 1.483, 22.352], [9.355, 2.21, 20.185], [5.842, 6.73, 22.345], [4.09, 9.397, 23.448], [2.343, 5.298, 23.88], [4.042, 6.76, 18.3], [8.514, 1.358, 15.454], [0.587, 8.138, 21.864], [6.754, 0.596, 14.837], [0.706, 3.0, 19.787], [2.32, 0.442, 18.354], [5.844, 5.296, 23.874], [0.588, 2.889, 21.869], [0.507, 7.135, 18.226], [5.871, 5.647, 18.495], [5.842, 1.481, 22.35], [9.341, 2.853, 23.822], [2.338, 8.105, 23.82], [5.84, 0.045, 23.877], [2.342, 0.047, 23.878], [4.09, 0.366, 22.058], [7.59, 2.888, 21.866], [0.221, 4.73, 19.039], [7.651, 8.38, 19.82], [5.851, 0.533, 18.093], [2.098, 5.775, 18.425], [4.059, 8.199, 19.719], [10.277, 9.616, 13.584], [9.243, 6.927, 20.22], [0.59, 9.394, 23.449], [7.591, 9.393, 23.447], [9.342, 0.043, 23.878], [7.637, 0.913, 13.018], [2.321, 7.036, 20.195], [7.57, 7.15, 18.199], [7.479, 2.902, 19.732], [7.75, 4.608, 18.686], [7.591, 0.364, 22.06], [4.136, 3.044, 19.741], [9.085, 10.153, 12.149], [9.34, 8.102, 23.816], [0.552, 8.592, 19.611], [2.357, 1.68, 20.179], [7.592, 4.147, 23.446], [5.796, 1.647, 20.193], [9.34, 5.296, 23.876], [9.229, 9.485, 19.746], [0.591, 4.145, 23.453], [2.515, 4.221, 19.696], [5.84, 2.856, 23.818], [5.874, 9.43, 19.346], [0.591, 0.362, 22.059], [0.593, 5.611, 22.06], [2.34, 2.855, 23.823], [9.343, 6.73, 22.347], [4.082, 8.141, 21.864], [2.535, 9.538, 19.83], [4.09, 5.614, 22.059], [4.835, 4.696, 12.059], [5.952, 5.972, 16.273], [5.716, 4.242, 19.973], [6.268, 7.993, 16.232], [5.615, 9.808, 11.557], [3.937, 2.844, 16.312], [9.938, 1.624, 16.777], [7.477, 5.409, 15.022], [7.675, 8.802, 12.741], [0.96, 2.041, 18.039], [5.825, 6.96, 20.195], [5.087, 9.947, 14.426], [3.45, 9.996, 15.455], [8.758, 2.846, 13.6], [0.931, 3.486, 14.497], [0.293, 5.317, 15.227], [9.346, 5.193, 16.561], [1.812, 5.259, 16.564], [4.441, 4.14, 17.762], [5.596, 1.792, 15.945], [2.149, 8.876, 14.579], [9.28, 5.94, 18.386]]}, "structure_after_r2SCAN": {"cell_angstrom": [10.5, 10.5, 29.0], "elements": "O O O O Si O O Si Si Si O O Si O O O O Si Si O O O O O Si Si O Si O O O O O Si Si Si O Si Si Si Si O O O O O O Si O O O O O O O O O O Si Si Si O O Si O O Si O O O Si O O O Hf O O Hf O O O Hf O O Hf O Hf Hf O O O O Hf Hf Hf O O O Hf Hf O O O O O O O Hf Hf Hf Hf O O Hf Hf O O O O Hf O O Hf Hf O Hf O Hf O O O Hf O O O O O O Hf O O O O O O Hg O Sn Hg Hg O O O O Sn Hg O Sn O O O O O Sn", "tags": "01001011111001110110111010011010100000000111001001101010000100000110111021211212122221222112111221122222221111111222111112112112121212122222121111111111111111111111", "positions_angstrom": [[6.782, 2.084, 7.36], [9.29, 8.854, 10.532], [2.41, 1.189, 8.157], [6.141, 0.869, 5.12], [1.664, 6.419, 11.792], [6.708, 7.78, 6.388], [4.997, 2.075, 11.848], [10.362, 2.086, 10.797], [10.251, 5.146, 9.684], [6.433, 8.458, 11.697], [2.551, 3.151, 12.082], [4.824, 8.987, 5.241], [7.979, 6.825, 6.806], [6.484, 9.82, 16.279], [4.901, 6.003, 9.782], [1.052, 5.722, 10.471], [10.348, 5.186, 8.042], [2.312, 0.468, 9.577], [8.519, 7.636, 9.767], [9.706, 1.882, 7.762], [1.203, 1.344, 10.328], [10.052, 1.65, 12.297], [9.035, 6.116, 10.168], [5.014, 4.557, 7.557], [5.126, 0.726, 10.917], [10.426, 5.354, 6.426], [1.465, 5.712, 5.974], [2.099, 3.851, 13.493], [2.046, 9.4, 9.242], [2.702, 5.34, 8.252], [10.116, 3.597, 10.258], [10.083, 3.88, 5.87], [3.415, 3.723, 14.424], [9.359, 0.531, 8.596], [7.016, 2.098, 5.747], [4.957, 0.007, 5.848], [5.346, 5.989, 5.298], [6.513, 0.741, 8.217], [1.21, 9.049, 7.88], [5.143, 7.518, 5.908], [9.977, 2.309, 6.216], [6.993, 7.895, 10.274], [-0.234, 7.122, 14.594], [1.723, 5.414, 13.088], [9.336, 6.486, 5.931], [7.905, 10.429, 8.235], [3.617, 0.554, 10.44], [2.366, 6.455, 7.125], [0.948, 1.643, 5.881], [3.173, 6.835, 11.465], [6.093, 1.146, 9.701], [7.331, 5.355, 6.996], [0.88, 7.714, 12.285], [8.602, 1.874, 5.407], [3.912, 3.59, 9.839], [1.222, 7.476, 7.67], [6.362, 3.542, 5.347], [3.753, 7.246, 6.771], [2.174, 0.802, 6.561], [4.635, 6.19, 11.386], [5.979, 4.816, 6.276], [10.334, 9.829, 8.156], [5.356, 10.391, 7.446], [4.13, 4.898, 8.873], [1.809, 9.721, 6.533], [5.599, 7.167, 12.229], [4.046, 3.342, 11.452], [3.577, 0.885, 5.74], [9.226, 1.042, 10.127], [8.784, 4.796, 13.604], [0.548, 8.27, 13.792], [8.545, 7.534, 8.126], [7.291, 5.577, 21.738], [3.615, 9.616, 17.179], [2.039, 6.696, 22.035], [2.41, 1.143, 15.784], [3.842, 1.625, 17.901], [9.041, 1.444, 22.036], [7.134, 1.612, 17.884], [7.289, 8.103, 21.546], [0.487, 9.776, 17.73], [3.789, 4.112, 23.135], [3.781, 2.856, 21.552], [5.54, 8.069, 23.498], [2.039, 1.447, 22.036], [9.064, 2.158, 19.874], [5.541, 6.695, 22.03], [3.789, 9.361, 23.133], [2.042, 5.262, 23.565], [3.746, 6.704, 17.998], [8.246, 1.147, 15.156], [0.286, 8.102, 21.549], [6.502, 0.492, 14.546], [0.411, 2.942, 19.466], [2.022, 0.389, 18.065], [5.543, 5.26, 23.559], [0.288, 2.853, 21.554], [0.204, 7.082, 17.909], [5.585, 5.581, 18.216], [5.541, 1.445, 22.035], [9.04, 2.817, 23.507], [2.037, 8.069, 23.504], [5.54, 0.009, 23.562], [2.041, 0.011, 23.563], [3.789, 0.33, 21.743], [7.289, 2.853, 21.551], [-0.076, 4.689, 18.767], [7.367, 8.324, 19.509], [5.58, 0.471, 17.8], [1.808, 5.732, 18.14], [3.775, 8.164, 19.393], [10.168, 9.593, 13.514], [8.947, 6.876, 19.907], [0.29, 9.358, 23.134], [7.29, 9.357, 23.132], [9.041, 0.008, 23.563], [7.412, 0.99, 12.684], [2.014, 7.004, 19.879], [7.284, 7.083, 17.888], [7.198, 2.84, 19.418], [7.461, 4.546, 18.385], [7.29, 0.328, 21.745], [3.858, 3.001, 19.446], [9.02, 10.206, 12.08], [9.039, 8.066, 23.501], [0.26, 8.536, 19.304], [2.061, 1.634, 19.866], [7.292, 4.111, 23.132], [5.504, 1.595, 19.876], [9.039, 5.26, 23.561], [8.94, 9.433, 19.453], [0.29, 4.109, 23.138], [2.23, 4.162, 19.366], [5.539, 2.82, 23.503], [5.601, 9.378, 19.058], [0.29, 0.326, 21.744], [0.292, 5.575, 21.745], [2.039, 2.82, 23.508], [9.042, 6.694, 22.032], [3.781, 8.105, 21.549], [2.244, 9.495, 19.538], [3.789, 5.579, 21.744], [4.719, 4.705, 12.053], [5.657, 5.887, 15.983], [5.434, 4.197, 19.705], [5.956, 7.902, 15.941], [5.514, 9.764, 11.428], [3.704, 2.74, 16.068], [9.648, 1.483, 16.474], [7.184, 5.326, 14.76], [7.535, 8.938, 12.768], [0.667, 1.985, 17.714], [5.528, 6.916, 19.881], [4.789, 9.894, 14.117], [3.209, 9.904, 15.216], [8.226, 2.865, 13.194], [0.723, 3.444, 14.224], [0.017, 5.201, 14.978], [9.054, 5.073, 16.278], [1.533, 5.157, 16.296], [4.212, 4.061, 17.487], [5.357, 1.69, 15.669], [1.933, 8.637, 14.562], [8.986, 5.877, 18.08]]}, "run_times": ["melt and quench of 2 cells with the learned potential PET-MAD, 64 runs (164 atoms): 2,399 to 5,592 s each on 4 vCPUs (AMD EPYC, Intel Xeon).", "r²SCAN relaxation, 123 runs (164 atoms): 128 to 1,615 s each on 16 vCPUs (AMD EPYC, Intel Xeon).", "HSE06 single point, 4 runs (164 atoms): 412 to 1,012 s each on 16 vCPUs (AMD EPYC, Intel Xeon)."]}